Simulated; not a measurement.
{"formula": "W3B2", "space_group": "Immm", "property": "relaxed structure and formation energy", "method": {"name": "r²SCAN", "program": "our DFT code", "known_error": "On alloys and other crystals with few anions or none in our tests, it missed measured formation enthalpies by 0.05 eV per atom and volumes by 1.5% on average. Its competing phases and elements may have used any of our builds. Put on one zero, their energies agreed within 0.13 meV per atom in nine of ten, but about one magnetic run in fifty ended in another state."}, "notes": ["A learned potential took the relaxation's first steps, and DFT finished it. No distortion of lower symmetry was looked for, except any that an order of spins or orbitals brings, so the crystal may be unstable against one.", "The values with spin–orbit coupling rest on a further run, with no atom moved. All the others leave it out. In our tests on six compounds, our DFT code and VASP differed by 0.01 eV per atom on average in the coupling's effect on the formation energy.", "The hull is built from a list of measured and predicted phases of these elements, in the same method. Most of those were relaxed by a learned potential and then loosely by DFT, which in a few left the potential's cell as it was.", "In our tests the cohesive energies of 22 transition metals missed by 0.4 eV per atom on average, and a compound carries its elements' errors in proportion.", "The states at the Fermi level are averaged over about 0.1 eV.", "A label such as W1 counts that element's sites, in the structure's order.", "The formation energy is relative to bcc W and α-rhombohedral B."], "caution": "Some of these results are doubtful; see the notes after them.", "values": {"formation_energy_eV_per_atom": -0.202, "energy_above_hull_meV_per_atom": 110, "cohesive_energy_eV_per_atom": 7.46, "band_gap_eV": 0.0, "states_at_fermi_level_per_eV_per_atom": 0.36, "unenhanced_sommerfeld_coefficient_mJ_per_K2_per_mol_of_atoms": 0.85, "density_g_per_cm3": 16.33, "volume_Å3_per_atom": 11.65, "magnetic_order": "none", "formation_energy_with_spin_orbit_eV_per_atom": -0.188, "band_gap_with_spin_orbit_eV": 0.0, "states_at_fermi_level_with_spin_orbit_per_eV_per_atom": 0.34, "dimensions_of_bonding": 3, "is_polar": false, "nearest_neighbours_Å": {"B–B": 1.74, "W–B": 2.23}, "neighbours": {"W1": "4 B at 2.23 Å and 10 W (4 at 2.77, 4 at 2.89 and 2 at 3.12 Å)", "W2": "6 B (4 at 2.34 and 2 at 2.78 Å) and 11 W at 2.77 to 3.12 Å", "B": "1 B at 1.74 Å and 8 W (2 at 2.23, 4 at 2.34 and 2 at 2.78 Å)"}, "lowest_mixture_of_other_formulas": [{"formula": "W2B", "space_group": "I4/mcm", "share_of_atoms": 0.6, "formation_energy_eV_per_atom": -0.266, "structure_is_from": "the Materials Project"}, {"formula": "WB", "space_group": "I4_1/amd", "share_of_atoms": 0.4, "formation_energy_eV_per_atom": -0.379, "structure_is_from": "the Materials Project"}], "energy_above_that_mixture_meV_per_atom": 110}, "structure": {"cell": {"a": 3.122, "b": 4.92, "c": 7.585}, "sites": [["W", "2a", 0, 0, 0], ["W", "4j", 0.5, 0, 0.3009], ["B", "4h", 0, 0.1766, 0.5]], "relaxed_in": "r²SCAN", "before_relaxation": {"source": "a calculated one from the Alexandria database", "space_group": "Immm", "cell": {"a": 3.125, "b": 4.947, "c": 7.693}, "sites": [["W", "2a", 0, 0, 0], ["W", "4j", 0.5, 0, 0.3021], ["B", "4h", 0, 0.1755, 0.5]]}}, "notes_on_the_results": {"notes": ["In a separate calculation of its elastic constants at 0 K, a strain lowered the structure's energy, so it came out mechanically unstable. These values are for it undistorted.", "Another structure of this formula, one built by analogy with a form of Mo₃B₂, in space group P4/mbm, lies 76 meV per atom below the crystal. That structure has a formation energy of −0.277 eV per atom and 11.5 Å³ per atom, and is listed with 10 atoms in its primitive cell. On its own mesh of k-points, that structure's gap is zero in r²SCAN.", "No lower state came from starting with parallel spins."]}, "run_times": {"relaxation_and_ground_state": ["The learned potential PET-MAD, first guess at the structure, which DFT may not use (5 atoms): 13 s on 4 vCPUs (AMD EPYC).", "Our DFT code, r²SCAN single point, 5 runs (5 atoms): from 5 s (192 k-points, spin-polarised) to 8 s (576 k-points, spin-polarised, light settings) on 4 vCPUs (AMD EPYC), summing to 33 s.", "Our DFT code, r²SCAN relaxation (5 atoms, 640 k-points, 6 steps): 13 s on 4 vCPUs (AMD EPYC).", "Our DFT code, r²SCAN relaxation (5 atoms, 1,536 k-points, 5 steps): 8 s on 16 vCPUs (AMD EPYC).", "Our DFT code, r²SCAN single point with band energies (5 atoms, 864 k-points, bands at 555 k-points): 13 s on 4 vCPUs (AMD EPYC).", "Our DFT code, r²SCAN single point with density of states (5 atoms, 360 k-points, 2,880-point k-mesh for the density of states): 10 s on 4 vCPUs (AMD EPYC).", "Our DFT code, r²SCAN+SOC single point with density of states (5 atoms, 360 k-points, 2,880-point k-mesh for the density of states): 15 s on 16 vCPUs (AMD EPYC).", "Together these used 12 vCPU-minutes."]}}